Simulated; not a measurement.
{"material": "amorphous Al₆₂Hf₃₈ oxide", "nominal_atomic_percent": {"Al": 23.05, "Hf": 14.13, "O": 62.83}, "how_its_cells_were_made": "The learned potential PET-MAD-S 1.6 cooled 6 melts of about 100 atoms (starting temperature 3900 to 4100 K) at 85 to 91 K/ps, with its pressure corrected to DFT's, to 45% of their starting temperature, and then to 300 K in a few ps. VASP, in r²SCAN+rVV10 without spin, then relaxed each glass's atoms and volume at 0 K. Springs kept the hot anions from pairing. So fast a quench leaves more disorder than a real glass has, and the composition may really crystallise or unmix.", "cell": "Number 5 of 6. One cell's values scatter about the glass's.", "atoms_in_the_cell": {"Al": 22, "Hf": 14, "O": 61}, "structure": {"method": "A learned potential's quench, last relaxed in r²SCAN+rVV10 by our DFT code.", "cubic_cell_side_angstrom": 10.436, "positions_angstrom": {"Al": [[8.46, 2.13, 3.92], [0.03, 4.99, 0.65], [7.75, 3.48, 1.42], [2.5, 5.98, 2.28], [10.2, 4.8, 3.3], [10.2, 8.0, 3.02], [6.25, 4.85, 5.44], [6.33, 7.61, 9.18], [0.9, 1.36, 7.4], [8.55, 10.38, 8.37], [10.23, 9.03, 6.86], [7.14, 2.32, 6.67], [2.06, 2.91, 9.85], [6.21, 7.48, 6.57], [9.92, 3.95, 5.94], [8.0, 6.93, 4.27], [4.09, 6.1, 4.54], [6.6, 4.65, 9.68], [4.02, 0.18, 5.19], [2.23, 8.23, 4.12], [0.56, 0.29, 4.6], [5.75, 1.08, 2.69]], "Hf": [[2.76, 0.84, 2.24], [4.31, 8.46, 1.56], [9.21, 6.76, 8.56], [3.66, 5.98, 9.76], [7.87, 9.01, 1.26], [9.29, 3.25, 8.8], [3.89, 9.53, 8.39], [6.29, 1.45, 9.83], [4.07, 2.89, 7.66], [1.6, 5.94, 6.71], [2.33, 3.17, 4.87], [1.12, 8.43, 0.09], [7.57, 9.97, 4.6], [4.93, 3.89, 2.3]], "O": [[3.82, 7.23, 3.15], [8.46, 8.5, 3.38], [9.21, 4.37, 1.72], [0.81, 4.83, 4.97], [10.34, 4.88, 7.55], [6.84, 8.07, 5.08], [5.15, 6.18, 6.01], [5.57, 5.05, 3.83], [5.58, 0.14, 4.37], [0.04, 7.31, 6.85], [6.45, 4.6, 1.0], [8.31, 4.97, 9.33], [2.39, 2.13, 0.88], [0.53, 8.95, 4.38], [7.48, 1.52, 5.22], [5.7, 8.6, 7.82], [0.68, 2.58, 6.15], [0.1, 6.52, 10.18], [7.82, 5.54, 5.31], [2.95, 4.25, 6.54], [3.7, 9.55, 6.5], [7.28, 0.16, 2.47], [8.05, 2.6, 10.33], [9.47, 6.39, 3.45], [9.41, 3.51, 4.25], [2.2, 1.98, 8.36], [7.15, 2.73, 2.89], [0.48, 3.7, 9.95], [1.09, 4.9, 2.04], [9.4, 0.64, 3.97], [9.94, 8.75, 1.36], [2.03, 9.35, 9.05], [2.65, 7.0, 5.35], [5.57, 5.97, 9.2], [8.54, 3.32, 6.92], [5.85, 3.26, 8.88], [5.58, 2.16, 1.11], [5.77, 3.4, 6.33], [8.61, 9.72, 6.52], [4.6, 10.4, 1.79], [7.46, 6.94, 7.67], [1.39, 7.3, 2.85], [2.2, 9.57, 1.36], [7.82, 7.61, 10.12], [9.73, 8.93, 8.65], [3.53, 1.79, 5.9], [4.61, 0.95, 8.73], [9.89, 1.27, 8.44], [2.57, 6.63, 8.29], [7.27, 1.18, 7.97], [2.96, 9.86, 3.98], [4.68, 8.2, 9.99], [4.2, 2.17, 3.22], [3.3, 4.04, 9.25], [7.57, 10.25, 10.01], [3.75, 5.07, 1.24], [6.2, 8.07, 1.8], [0.85, 10.38, 6.38], [2.62, 7.12, 0.68], [3.13, 4.74, 3.72], [1.52, 1.57, 3.78]]}}, "density": {"method": "The volume that VASP's r²SCAN+rVV10 gave after the learned potential's quench.", "known_error": "It was 4% from the measured density (root mean square) in 45 oxide glasses and dense films.", "g_per_cm3": 5.94}, "thermal_conductivity": {"method": "Calculated by the harmonic theory of Allen and Feldman, in r²SCAN+rVV10 without spin, by our plane-wave PAW DFT code. That relaxed the cell's atoms again at its volume, to 0.003 eV/Å, and found its force constants by perturbation theory, at 500 eV and Γ. They were interpolated to 4×4×4 wavevectors, with the long-ranged forces of the Born charges. A mode's diffusivity sums its couplings to the others by the heat flux, and we gave that sum's delta function a Gaussian's standard deviation of 1.4 meV, which is four spacings of the lower half of the modes. The modes have Bose–Einstein statistics, and the structure is frozen at every temperature. Anharmonicity, the long free paths of sound waves, any electrons' heat and a film's interfaces are left out.", "known_error": "It usually reads low, and it failed its check on films. For about 55 bulk oxide glasses at room temperature, it gave a median 0.8 of the measured value, and 0.65 to 1.1 for eight in ten. About a quarter of those were measured as diffusivities, which we multiplied by our own heat capacities. For 19 oxide and nitride films the median was 0.8 too, but that range was 0.5 to 1.6, and it predicted the changes between one laboratory's films no better than assuming none. In–Zn and In–Ga–Zn oxides read 0.45 to 0.75, and no oxide of Hf or Zr could be checked. Other temperatures are nearly unchecked, and the cold values can be much lower still, as Si₃N₄'s was at 100 K.", "at_300_k_w_per_m_k": 0.941, "along_x_y_and_z_at_300_k_w_per_m_k": [0.951, 0.944, 0.929], "by_temperature_w_per_m_k": {"100 K": 0.402, "150 K": 0.594, "200 K": 0.744, "250 K": 0.857, "300 K": 0.941, "400 K": 1.05, "500 K": 1.11, "600 K": 1.15}}, "dielectric_response": {"method": "Perturbation theory in r²SCAN+rVV10 by our DFT code, on a shifted 2×2×2 mesh, with the ions' part from the harmonic modes at Γ. One soft mode can dominate that part in a cell.", "known_error": "These weren't themselves checked against measurements. In 356 oxide cells both constants were a median 2% above those of a method in VASP, whose static constant erred by about 25% against measured oxides. That one was 1.6 to 1.8 times too high for five of nine films with much La or Zr, and only 0.4 to 0.6 of the four highest measured constants, those of Nb₂O₅, SrTa₂O₆, LaLuO₃ and a bismuth borate.", "electronic_dielectric_constant": 3.44, "static_dielectric_constant": 13.7, "mean_born_charges_e": {"Al": 2.88, "Hf": 4.73, "O": -2.12}}, "run_times": ["r²SCAN+rVV10 relaxation, perturbation theory with a field and Allen–Feldman sums in our DFT code (97 atoms): 649 s on 16 vCPUs (AMD EPYC)."]}